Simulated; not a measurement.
{"formula": "CePt3Be2", "space_group": "P6/mmm", "property": "electric field gradients and quadrupole couplings", "method": {"name": "r²SCAN", "program": "dft", "known_error": "These runs use the DFT code's usual PAW data, as the ground state did."}, "notes": ["The gradients are for atoms at rest. Vzz is the tensor's principal value of largest size. A coupling is the size of eQVzz/h, for the isotope's tabulated quadrupole moment Q (Stone, IAEA, INDC(NDS)-0833, 2021).", "Spin–orbit coupling is left out, which can move the gradients at and beside Ce and Pt. In our tests it moved some heavy elements' by next to nothing, and Bi's in Bi₂Se₃ by over half.", "We haven't compared a gradient at Pt with measurement, so the known error doesn't cover it.", "The gradients are those of the magnetic state, whose order, uneven filling of the orbitals or slight distortion can give a site a gradient or an asymmetry that the structure's symmetry forbids. Where it makes a site's atoms differ, the largest is given. An NQR line leaves out the hyperfine field of that order, which would split it.", "The remaining notes are on the crystal's structure and ground state.", "r²SCAN leaves the 4f electron of trivalent Ce at the Fermi level, which can make an insulator a metal. A partly filled 4f shell has several states in r²SCAN, and a calculation can end in one that is up to 0.1 eV per atom above the lowest.", "r²SCAN can give a metal moments that are too large, or that the real one lacks, and can choose the wrong order."], "caution": "Some of these results are doubtful; see the notes after them.", "structure": {"cell": {"a": 5.495, "c": 3.532}, "sites": [["Ce", "1a", 0, 0, 0], ["Pt", "3g", 0.5, 0, 0.5], ["Be", "2c", "1/3", "2/3", 0]], "relaxed_in": "r²SCAN", "starting_structure": "a guess, made by putting other elements into another crystal's structure, and relaxing or resizing it with learned potentials"}, "values": {"sites": {"Ce": {"Vzz_1e21_V_per_m2": null}, "Pt": {"Vzz_1e21_V_per_m2": -20.1, "asymmetry": 0.54, "Vzz_axis": "at right angles to c"}, "Be": {"Vzz_1e21_V_per_m2": -0.24, "asymmetry": 0.0, "isotope": "9Be", "quadrupole_coupling_size_MHz": 0.313, "highest_NQR_line_MHz": 0.156}}}, "ground_state": {"method": "r²SCAN", "program": "dft", "energy_above_hull_meV_per_atom": 0, "magnetic_order": "antiferromagnetic"}, "notes_on_the_results": {"notes": ["In 10²¹ V/m², Vzz comes out as +10.5 (asymmetry 0.01) at Ce. That isn't given as a value, since the f shell may be partly filled, and this calculation can't be relied on for which of its orbitals are filled.", "By Löwdin's projections in the DFT code, Pt's d orbitals hold 8.87 electrons, and dxy + dx²−y² − (dxz + dyz)/2 − dz² is +0.13, with z along the axis of Vzz. These counts move charge from anions to cations, so they compare only between sites with like neighbours, and to about 0.03 electron. A positive imbalance makes Vzz more positive, but uneven p orbitals, which aren't counted, often outweigh it.", "The gradient at Pt is what is left of large parts that cancel.", "At Be, a coarser mesh of k-points may change the gradient by up to a quarter, or by 0.04 × 10²¹ V/m² where it is small."]}, "run_times": {"this_property": ["r²SCAN single point with electric field gradients (24 atoms, 576 k-points, spin-polarised): 4.2 min on 16 vCPUs (Intel Xeon).", "r²SCAN single point with electric field gradients on a coarser k-mesh as a check (24 atoms, 252 k-points, spin-polarised): 3.6 min on 16 vCPUs (Intel Xeon).", "r²SCAN single point (24 atoms, 252 k-points, spin-polarised): 4.2 min on 16 vCPUs (Intel Xeon).", "Together these used 3.2 vCPU-hours."]}}